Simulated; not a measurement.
{"formula": "SrSc4Mg5", "space_group": "P4/mmm", "property": "Bader charges", "method": {"name": "r²SCAN, with Bader's analysis of the density", "program": "our DFT code", "known_error": "In our tests on over 100 crystals, our DFT code's and VASP's mean charges of an element differed by 0.01 e in the median, and by about 0.3 e at most, in perchlorates, where our DFT code's match a calculation with all the electrons."}, "notes": ["Sites are numbered by element in the order of the structure's list, and are given only where an element's atoms differ by 0.05 e or more.", "A Bader charge is not an oxidation state: in a salt it's usually smaller, and in an alloy it also counts how the atoms share the space.", "Our own script averages the atoms' charges, and gives any maximum of the density on a bond between two like atoms of a non-metal or metalloid to those atoms.", "Electrons between the atoms, as in an electride, count as an atom's unless the density has a maximum there."], "caution": "The crystal's structure or ground state is in some doubt; see the notes after the results.", "structure": {"cell": {"a": 3.666, "c": 19.027}, "sites": [["Sr", "1a", 0, 0, 0], ["Sc", "2g", 0, 0, 0.2228], ["Sc", "2g", 0, 0, 0.4076], ["Mg", "1d", 0.5, 0.5, 0.5], ["Mg", "2h", 0.5, 0.5, 0.1305], ["Mg", "2h", 0.5, 0.5, 0.3147]], "relaxed_in": "r²SCAN", "starting_structure": "a calculated one from the Alexandria database"}, "values": {"mean_charges_e": {"Sr": 1.06, "Sc": 0.86, "Mg": -0.9}, "charges_of_unlike_sites_e": {"Sc1": 0.82, "Sc2": 0.89, "Mg1": -0.87, "Mg2": -1.06, "Mg3": -0.75}, "mean_basin_volumes_Å3": {"Sr": 24.3, "Sc": 19.3, "Mg": 30.9}}, "ground_state": {"method": "r²SCAN", "program": "our DFT code", "energy_above_hull_meV_per_atom": 42, "magnetic_order": "ferrimagnetic", "kind_of_order_is_decided_in_this_method": false}, "notes_on_the_results": {"notes": ["The remaining notes are on the crystal's structure and ground state.", "The magnetic order is undecided, since the lowest states are too close to rank with confidence. DFT often gives a metal weak moments that the real one lacks, so this one's may not be real."]}, "run_times": {"this_property": ["Our DFT code, r²SCAN single point with Bader charges (20 atoms, 200 k-points, spin-polarised): 85 s on 16 vCPUs (AMD EPYC)."]}}